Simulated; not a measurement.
{"formula": "Pd3GaSb", "space_group": "P2_1/m", "property": "band gap", "method": {"name": "HSE06, without phonons or spin–orbit coupling, but for the values that name the coupling", "program": "dft", "known_error": "In our tests HSE06 closed several narrow gaps, of up to 0.3 eV, and an optical one of 0.75 eV. A zero can also be false where the real crystal has a lower symmetry."}, "structure": {"cell": {"a": 6.489, "b": 3.73, "c": 7.688, "beta": 109.88}, "sites": [["Pd", "2e", 0.0354, 0.25, 0.1349], ["Pd", "2e", 0.3065, 0.25, 0.5035], ["Pd", "2e", 0.318, 0.25, 0.89], ["Ga", "2e", 0.853, 0.25, 0.363], ["Sb", "2e", 0.672, 0.25, 0.7972]], "relaxed_in": "r²SCAN", "starting_structure": "a calculated one from the Alexandria database"}, "values": {"band_gap_eV": 0.0, "band_gap_with_spin_orbit_eV": 0.0}, "ground_state": {"method": "r²SCAN", "program": "dft", "energy_above_hull_meV_per_atom": 91, "band_gap_eV": 0.0, "band_gap_with_spin_orbit_eV": 0.0, "magnetic_order": "none"}, "notes_on_the_results": {"notes": ["When HSE06 is made self-consistent with spin–orbit coupling, there is still no gap."]}, "run_times": {"this_property": ["HSE06 single point with band energies (10 atoms, 96 k-points, bands at 10 k-points): 24 s on 16 vCPUs (AMD EPYC).", "r²SCAN+SOC single point with band energies (10 atoms, 144 k-points, with a search for the band edges over many further k-points): 75 s on 16 vCPUs (Intel Xeon).", "HSE06+SOC single point with band energies (10 atoms, 96 k-points, bands at 5 k-points): 2.7 min on 32 vCPUs (AMD EPYC).", "Together these used 1.9 vCPU-hours."]}}